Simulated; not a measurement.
{"formula": "CoTi(PO4)2", "space_group": "P1", "property": "magnetic ground state among collinear orders", "method": {"name": "r²SCAN+U (U = 2.3 eV on Co and 1.4 eV on Ti)", "program": "dft", "known_error": "On oxides and halides with a U in our tests, it told rightly whether a magnet has a net moment or is an antiferromagnet in 158 of 184, missed measured ordered moments by 0.3 μB on average, and gave an order to 10 of 11 that really have none. Its competing phases and elements may have used any of our builds. Put on one zero, their energies agreed within 0.13 meV per atom in nine of ten, but about one magnetic run in fifty ended in another state."}, "notes": ["The moments are spins alone, and a site's is that within a sphere whose radius is about 0.4 of its atom's shortest bond.", "A label such as Co1 counts that element's sites, in the structure's order.", "In our tests on oxides, the gap in r²SCAN with a U missed measured ones by 0.5 eV on average, and was about as often too wide as too narrow.", "With a U, an order of the d orbitals can distort a crystal far more than it really does."], "caution": "Some of these results are doubtful; see the notes after them.", "values": {"magnetic_order": "ferrimagnetic", "kind_of_order_is_decided_in_this_method": false, "net_moment_μB_per_formula_unit": 1.0, "magnetisation_T": 0.08, "site_moments_μB": {"Co1": 2.67, "Co2": -2.6, "Co3": 2.69}, "list_of_orders": [{"order": "spins opposed in none of the Co1–Co2 pairs at 2.86 Å, all of the Co2–Co3 pairs at 4.96 Å, all at 4.99 Å and 2/5 of the Co1–Co3 pairs at 6.02 Å", "energy_meV_per_magnetic_atom": -1.3}, {"order": "spins opposed in none of the Co1–Co2 pairs at 2.86 Å, none of the Co2–Co3 pairs at 4.96 Å, none at 4.99 Å and 3/5 of the Co1–Co3 pairs at 6.02 Å", "energy_meV_per_magnetic_atom": -1.2}, {"order": "spins opposed in none of the Co1–Co2 pairs at 2.86 Å, none of the Co2–Co3 pairs at 4.96 Å, all at 4.99 Å and 3/5 of the Co1–Co3 pairs at 6.02 Å", "energy_meV_per_magnetic_atom": -1.0}, {"order": "the ground state's order (spins opposed in all of the Co1–Co2 pairs at 2.86 Å, all of the Co2–Co3 pairs at 4.96 Å, all at 4.99 Å and none of the Co1–Co3 pairs at 6.02 Å)", "energy_meV_per_magnetic_atom": -0.9}, {"order": "parallel spins", "energy_meV_per_magnetic_atom": 0}]}, "structure": {"cell": {"a": 8.444, "b": 8.447, "c": 8.456, "alpha": 60.84, "beta": 60.92, "gamma": 60.99}, "sites": [["Co", "1a", 0, 0, 0], ["Co", "1a", 0.1379, 0.1357, 0.1435], ["Co", "1a", 0.4976, 0.4983, 0.5022], ["Ti", "1a", 0.352, 0.3504, 0.3541], ["Ti", "1a", 0.6425, 0.6416, 0.6455], ["Ti", "1a", 0.8555, 0.8529, 0.8571], ["P", "1a", 0.0437, 0.7431, 0.457], ["P", "1a", 0.2446, 0.5403, 0.953], ["P", "1a", 0.4551, 0.0416, 0.7476], ["P", "1a", 0.542, 0.9498, 0.2463], ["P", "1a", 0.7444, 0.4529, 0.0467], ["P", "1a", 0.9494, 0.2437, 0.5439], ["O", "1a", 0.0431, 0.8989, 0.2655], ["O", "1a", 0.0847, 0.7391, 0.9443], ["O", "1a", 0.1153, 0.309, 0.4958], ["O", "1a", 0.1854, 0.3874, 0.9809], ["O", "1a", 0.2415, 0.5832, 0.4436], ["O", "1a", 0.2637, 0.0396, 0.9042], ["O", "1a", 0.31, 0.4926, 0.1185], ["O", "1a", 0.39, 0.9784, 0.1852], ["O", "1a", 0.4069, 0.571, 0.7559], ["O", "1a", 0.441, 0.2396, 0.5878], ["O", "1a", 0.4937, 0.1148, 0.3127], ["O", "1a", 0.5184, 0.8875, 0.6628], ["O", "1a", 0.5702, 0.7524, 0.4091], ["O", "1a", 0.5839, 0.439, 0.2436], ["O", "1a", 0.6178, 0.9963, 0.8138], ["O", "1a", 0.6614, 0.5164, 0.891], ["O", "1a", 0.7407, 0.9417, 0.0864], ["O", "1a", 0.752, 0.4052, 0.5746], ["O", "1a", 0.8113, 0.6148, 0.0023], ["O", "1a", 0.8891, 0.6585, 0.52], ["O", "1a", 0.8999, 0.2607, 0.0469], ["O", "1a", 0.9423, 0.0823, 0.7417], ["O", "1a", 0.9762, 0.1845, 0.3915], ["O", "1a", 0.9986, 0.8087, 0.6199]], "relaxed_in": "r²SCAN+U (U = 2.3 eV on Co and 1.4 eV on Ti)", "starting_structure": "a calculated one from the Materials Project"}, "ground_state": {"method": "r²SCAN+U", "program": "dft", "energy_above_hull_meV_per_atom": 22}, "notes_on_the_results": {"notes": ["By their coarse meshes of k-points, the list's energies can be several meV off.", "The crystal's structure is within 0.1 Å of space group R3.", "The crystal's relaxation began in space group R3 with 36 atoms in the primitive cell, and didn't keep that symmetry.", "The magnetic order is undecided, since the lowest states are too close to rank with confidence. One of them has opposed spins and no net moment, and the values are for another. Spins are opposed in all of the Co1–Co2 pairs at 2.86 Å.", "No state is clearly lower than this one, of those found from 33 collinear starts. The list's distances and energies, per Co, are from rougher runs with fewer k-points, on the structure relaxed from parallel spins. With the two compared states relaxed and with the full k-points, this state lies 0.9 meV per Co below parallel spins. The list leaves out further states, from −0.9 up.", "The electrons with a U may settle in several states, and this is the lowest that a search found in this cell. The orbitals with a U have less symmetry than the starting structure, and the atoms were free to follow. A run that starts from free atoms' orbitals, with high parallel spins, ends instead in a metal. That lies 72 meV per atom above the lowest state that a search of the orbitals finds, with both on a starting guess that a learned potential had relaxed and DFT hadn't."]}}